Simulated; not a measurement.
{"material": "amorphous SiO₂/largely crystalline HfO₂ with an oxide layer of 50% B and 50% V", "family": "dipole layers between amorphous silica and largely crystalline hafnia", "design": {"dopant": "B", "codopant": "V", "share": 50}, "added_cations_1e14_per_cm2": {"B": 3.63, "V": 3.63}, "method": "Learned potentials made this structure. NEP89 quenched the two films, and PET-MAD relaxed them, and then, with every mass set to 25 u, melted the middle of the stack at 5000 K, held it at 3200 K for 4.5 ps, cooled it to 1400 K in 9 ps and then to 100 K, and relaxed it. r²SCAN at 500 eV (PAW, Γ point, dipole correction) then relaxed it for up to 12 steps, towards 0.12 eV/Å. Atoms tagged 0 stayed where the potentials put them, and those tagged 2 moved as one body. The undoped stacks' and crystalline oxides' values were calculated beforehand in the DFT code, with the same PAW files. A threshold shift is the vacuum step of a blank, which is the same stack with a layer of HfO₂, less this stack's.", "check_against_measurements": "This method missed its check: for six elements, differences between mean shifts were 0.32 V off, where 0.25 was allowed and predicting no change gives 0.44. That supports a large change's direction, and not its size. The other quantities are unchecked. No measured shift was compared for B. No measured shift was compared for V.", "limits": "There is no silicon channel, gate metal or fixed charge, and the layer was put at the interface by hand. The potentials have no explicit long-range electrostatics. PET-MAD's energies favour large dipoles more than r²SCAN's do, so it probably exaggerates differences between layers. The slab's free faces can set its gap. The melt's height is fixed by an assumed volume for each oxide, which the added thickness mostly repeats.", "note": "This is one small glass. Its step scatters from glass to glass by 0.6 to 1.2 V, depending on the layer, so only the mean of many is a prediction. A state's shares are as the DFT code divides it among the atoms, and another division would give other shares.", "zero_of_the_shifts": "The blank only adds HfO₂ to HfO₂, which should shift nothing, yet its vacuum step lies 0.26 ± 0.05 V from that of the stack with no layer, for an unknown cause. So the zero of these shifts is unsure by about that much, and those from the blank were mostly more negative than the measured ones. This layer's mean shift is negative from the blank and positive from the stack with no layer, so the calculation doesn't show which way it moves a threshold.", "threshold_shift_of_all_cells_V": {"mean": -0.164, "standard_error": 0.074, "cells": 119, "mean_from_the_stack_with_no_layer": 0.111}, "r2SCAN": {"vacuum_step_hafnia_less_silica_eV": -1.51, "slab_gap_eV": 2.644, "highest_filled_state_shares": {"Si": 0.0, "O": 0.95, "Hf": 0.05, "B": 0.0, "V": 0.0}, "lowest_empty_state_shares": {"Si": 0.0, "O": 0.24, "Hf": 0.01, "B": 0.01, "V": 0.73}, "threshold_shift_V": 0.262, "largest_force_left_eV_per_angstrom": 0.117, "dopants": {"B": {"effective_coordination_number": 2.98, "oxygen_bond_angstrom": 1.38, "share_of_its_oxygens_on_Si": 0.0, "share_of_its_oxygens_on_Hf": 0.33}, "V": {"effective_coordination_number": 3.58, "oxygen_bond_angstrom": 1.705, "share_of_its_oxygens_on_Si": 0.12, "share_of_its_oxygens_on_Hf": 0.56}}, "Si_O_Si_bridges": 47, "oxygens_on_one_Si": 2, "O_O_bonds": 0}, "structure_from_the_learned_potentials": {"cell_angstrom": [10.5, 10.5, 29.0], "elements": "Si O O O O O O Si O Si O O Si O Si Si O O O O O O O Si O Si Si Si O Si O O Si O Si O O O Si Si O O O O O O Si Si O O O O O O Si Si O O O O O Si Si O O O O Si O Si O Si Hf O O Hf O O Hf Hf Hf O O Hf O O Hf O O O O O O Hf Hf O O Hf O O O O O O O O Hf O O Hf O O Hf Hf O O Hf O O O O O O Hf O Hf O O O Hf O O O Hf Hf Hf Hf O O O O O Hf Hf O O O O O B O O O O V O O O B O V O V V B O B O", "tags": "111010101010111010011001010101100011111010010110000111001101001101000001211112221112221121212212111211121112221221221211222121111212212121212222111111111111111111111111", "positions_angstrom": [[7.279, 4.053, 11.743], [2.475, 10.219, 11.166], [10.015, 5.612, 14.065], [4.388, 4.452, 5.969], [2.413, 7.495, 11.358], [7.135, 4.186, 5.902], [2.397, 2.352, 11.715], [8.097, 5.47, 6.277], [6.629, 2.604, 12.006], [2.338, 1.19, 5.713], [6.431, 1.299, 9.714], [5.652, 2.505, 7.346], [5.679, 7.41, 9.508], [7.104, 6.644, 9.665], [9.956, 5.114, 12.505], [0.326, 8.301, 8.338], [8.198, 8.337, 11.672], [5.387, 7.601, 7.946], [7.51, 8.94, 6.88], [6.824, 10.438, 12.054], [3.964, 5.981, 12.625], [2.685, 3.723, 7.681], [7.8, 0.941, 7.47], [1.682, 3.591, 10.956], [9.202, 10.196, 5.324], [6.16, 1.221, 11.322], [0.176, 9.542, 5.656], [3.338, 6.196, 11.156], [9.549, 5.746, 5.576], [3.177, 1.155, 10.965], [9.851, 6.359, 11.466], [5.148, 8.707, 5.685], [6.307, 1.23, 8.118], [0.181, 9.492, 7.27], [1.724, 8.848, 10.834], [6.4, 5.281, 12.329], [9.59, 8.064, 9.374], [4.485, 6.523, 10.084], [7.336, 5.205, 8.979], [5.132, 10.328, 5.941], [8.72, 4.101, 12.409], [1.743, 5.409, 5.741], [5.978, 4.854, 8.183], [2.646, 4.851, 10.602], [0.517, 6.892, 7.548], [3.354, 1.602, 9.397], [5.449, 6.301, 13.172], [0.481, 6.482, 5.974], [0.49, 7.967, 5.188], [2.345, 2.781, 5.256], [3.814, 0.568, 5.396], [5.859, 8.754, 10.385], [1.62, 8.695, 9.22], [0.672, 4.19, 12.035], [2.765, 4.144, 6.111], [6.256, 7.944, 6.616], [7.56, 4.139, 10.144], [5.944, 7.838, 12.864], [8.501, 5.274, 7.853], [4.609, 1.035, 11.627], [6.557, 0.323, 5.278], [7.849, 10.387, 6.209], [6.689, 8.842, 11.796], [0.256, 8.87, 11.52], [1.267, 0.123, 5.084], [1.165, 2.919, 9.529], [5.297, 0.058, 7.567], [2.272, 2.344, 8.426], [1.971, 1.234, 7.297], [5.749, 4.013, 6.792], [7.004, 6.656, 5.997], [9.567, 7.889, 11.004], [9.98, 2.193, 23.481], [4.615, 0.362, 19.53], [7.109, 3.966, 20.264], [0.514, 5.732, 19.841], [0.657, 2.639, 15.432], [3.582, 3.942, 23.908], [2.139, 7.441, 22.386], [4.73, 5.69, 23.474], [3.096, 4.001, 18.437], [7.095, 0.405, 20.228], [3.153, 7.073, 16.324], [9.978, 5.692, 23.49], [5.98, 5.691, 21.889], [6.022, 0.44, 23.855], [0.494, 2.24, 19.854], [1.906, 3.909, 20.221], [8.83, 7.444, 23.916], [6.482, 0.656, 16.399], [8.833, 0.449, 23.916], [1.87, 0.558, 20.147], [8.831, 3.941, 23.911], [4.728, 9.188, 23.48], [0.508, 9.193, 19.762], [0.729, 9.186, 21.904], [7.5, 4.575, 14.661], [8.47, 4.009, 18.588], [1.866, 7.423, 20.254], [0.773, 3.944, 23.854], [9.679, 5.74, 18.382], [9.116, 4.193, 16.54], [9.84, 3.932, 20.097], [3.257, 9.189, 22.092], [7.149, 7.427, 20.181], [7.235, 9.208, 18.296], [3.136, 7.395, 18.562], [8.509, 2.194, 22.092], [0.773, 0.442, 23.854], [7.395, 7.443, 22.383], [9.747, 2.225, 18.189], [3.581, 7.44, 23.907], [9.98, 9.192, 23.491], [5.83, 5.665, 19.762], [8.508, 9.195, 22.105], [3.254, 5.691, 22.091], [8.434, 0.394, 18.507], [0.736, 2.191, 21.899], [4.607, 3.899, 19.802], [4.093, 10.464, 16.698], [0.728, 5.695, 21.902], [3.26, 2.19, 22.098], [6.022, 3.947, 23.855], [5.773, 2.128, 19.754], [3.582, 0.439, 23.911], [5.805, 9.129, 19.719], [4.3, 2.28, 17.842], [7.239, 2.211, 18.418], [1.96, 5.698, 18.381], [7.396, 0.444, 22.388], [4.588, 7.379, 19.993], [8.507, 5.694, 22.101], [6.021, 7.437, 23.85], [8.504, 7.435, 18.479], [7.393, 3.944, 22.382], [2.871, 0.559, 18.258], [4.728, 2.191, 23.487], [9.826, 0.455, 19.99], [5.982, 2.197, 21.904], [4.348, 1.802, 14.872], [0.772, 7.443, 23.864], [5.982, 9.187, 21.897], [2.144, 3.94, 22.382], [2.145, 0.44, 22.384], [8.52, 6.832, 16.243], [1.392, 0.428, 16.734], [6.211, 3.226, 16.025], [9.7, 9.174, 18.184], [1.757, 2.397, 18.171], [8.227, 0.954, 15.247], [7.191, 5.652, 18.313], [4.771, 8.563, 17.854], [9.155, 0.815, 16.263], [5.742, 9.036, 15.703], [0.298, 1.701, 16.64], [4.544, 5.69, 17.972], [5.269, 6.042, 14.786], [7.931, 2.185, 14.704], [4.84, 9.33, 16.724], [2.128, 9.14, 18.437], [4.176, 5.785, 16.171], [7.699, 10.236, 14.735], [5.111, 1.826, 16.242], [8.853, 5.41, 15.428], [7.25, 3.299, 15.132], [3.276, 4.384, 16.227], [6.626, 10.05, 15.538], [9.859, 7.508, 20.062]]}, "structure_after_r2SCAN": {"cell_angstrom": [10.5, 10.5, 29.0], "elements": "Si O O O O O O Si O Si O O Si O Si Si O O O O O O O Si O Si Si Si O Si O O Si O Si O O O Si Si O O O O O O Si Si O O O O O O Si Si O O O O O Si Si O O O O Si O Si O Si Hf O O Hf O O Hf Hf Hf O O Hf O O Hf O O O O O O Hf Hf O O Hf O O O O O O O O Hf O O Hf O O Hf Hf O O Hf O O O O O O Hf O Hf O O O Hf O O O Hf Hf Hf Hf O O O O O Hf Hf O O O O O B O O O O V O O O B O V O V V B O B O", "tags": "111010101010111010011001010101100011111010010110000111001101001101000001211112221112221121212212111211121112221221221211222121111212212121212222111111111111111111111111", "positions_angstrom": [[7.374, 4.034, 11.737], [2.541, 10.207, 11.135], [10.36, 5.724, 13.974], [4.388, 4.452, 5.969], [2.45, 7.492, 11.386], [7.135, 4.186, 5.902], [2.438, 2.338, 11.702], [8.097, 5.47, 6.277], [6.775, 2.567, 12.025], [2.338, 1.19, 5.713], [6.458, 1.299, 9.715], [5.652, 2.505, 7.346], [5.704, 7.412, 9.502], [7.113, 6.624, 9.671], [10.063, 5.159, 12.468], [0.326, 8.301, 8.338], [8.241, 8.324, 11.662], [5.387, 7.601, 7.946], [7.51, 8.94, 6.88], [6.852, 10.423, 12.069], [4.033, 5.979, 12.656], [2.685, 3.723, 7.681], [7.8, 0.941, 7.47], [1.733, 3.576, 10.939], [9.202, 10.196, 5.324], [6.221, 1.22, 11.327], [0.176, 9.542, 5.656], [3.381, 6.196, 11.19], [9.549, 5.746, 5.576], [3.229, 1.152, 10.948], [9.921, 6.368, 11.399], [5.148, 8.707, 5.685], [6.307, 1.23, 8.118], [0.181, 9.492, 7.27], [1.768, 8.839, 10.832], [6.447, 5.229, 12.301], [9.585, 8.098, 9.365], [4.52, 6.545, 10.12], [7.345, 5.189, 8.98], [5.132, 10.328, 5.941], [8.78, 4.196, 12.461], [1.743, 5.409, 5.741], [5.978, 4.854, 8.183], [2.706, 4.842, 10.63], [0.517, 6.892, 7.548], [3.379, 1.614, 9.384], [5.547, 6.29, 13.121], [0.481, 6.482, 5.974], [0.49, 7.967, 5.188], [2.345, 2.781, 5.256], [3.814, 0.568, 5.396], [5.92, 8.777, 10.341], [1.63, 8.662, 9.224], [0.697, 4.153, 11.99], [2.765, 4.144, 6.111], [6.256, 7.944, 6.616], [7.622, 4.121, 10.136], [5.984, 7.83, 12.798], [8.501, 5.274, 7.853], [4.663, 1.077, 11.623], [6.557, 0.323, 5.278], [7.849, 10.387, 6.209], [6.735, 8.842, 11.757], [0.297, 8.883, 11.509], [1.267, 0.123, 5.084], [1.18, 2.914, 9.528], [5.297, 0.058, 7.567], [2.272, 2.344, 8.426], [1.971, 1.234, 7.297], [5.749, 4.013, 6.792], [7.004, 6.656, 5.997], [9.612, 7.905, 10.987], [10.708, 2.294, 23.53], [5.346, 0.435, 19.582], [7.844, 4.063, 20.304], [1.218, 5.847, 19.902], [1.396, 2.783, 15.504], [4.31, 4.043, 23.957], [2.868, 7.542, 22.435], [5.459, 5.791, 23.523], [3.794, 4.086, 18.524], [7.83, 0.516, 20.276], [3.702, 7.155, 16.431], [10.706, 5.794, 23.539], [6.708, 5.792, 21.938], [6.75, 0.541, 23.904], [1.213, 2.345, 19.906], [2.632, 3.988, 20.29], [9.558, 7.545, 23.966], [7.183, 0.856, 16.33], [9.562, 0.55, 23.965], [2.602, 0.657, 20.194], [9.559, 4.042, 23.96], [5.457, 9.289, 23.529], [1.239, 9.3, 19.811], [1.458, 9.287, 21.954], [7.985, 4.844, 14.845], [9.192, 4.12, 18.636], [2.588, 7.548, 20.313], [1.501, 4.045, 23.903], [10.391, 5.845, 18.437], [9.792, 4.371, 16.552], [10.563, 4.036, 20.145], [3.986, 9.29, 22.141], [7.878, 7.535, 20.215], [7.951, 9.348, 18.332], [3.856, 7.496, 18.612], [9.237, 2.295, 22.141], [1.502, 0.544, 23.904], [8.123, 7.544, 22.432], [10.465, 2.35, 18.226], [4.31, 7.542, 23.956], [10.709, 9.293, 23.541], [6.547, 5.761, 19.799], [9.236, 9.296, 22.154], [3.982, 5.792, 22.14], [9.164, 0.51, 18.57], [1.465, 2.293, 21.948], [5.343, 4.002, 19.857], [4.87, 10.558, 16.788], [1.456, 5.797, 21.952], [3.989, 2.291, 22.147], [6.751, 4.049, 23.904], [6.496, 2.223, 19.795], [4.311, 0.54, 23.96], [6.533, 9.221, 19.76], [4.99, 2.364, 17.933], [7.944, 2.315, 18.446], [2.683, 5.798, 18.502], [8.124, 0.545, 22.437], [5.314, 7.471, 20.037], [9.235, 5.795, 22.151], [6.75, 7.538, 23.9], [9.225, 7.556, 18.507], [8.121, 4.045, 22.432], [3.578, 0.653, 18.309], [5.457, 2.292, 23.536], [10.551, 0.576, 20.048], [6.711, 2.298, 21.953], [4.849, 1.88, 14.975], [1.5, 7.544, 23.913], [6.711, 9.288, 21.947], [2.872, 4.042, 22.431], [2.873, 0.541, 22.433], [9.195, 7.037, 16.343], [2.109, 0.552, 16.789], [6.732, 3.358, 16.051], [10.428, 9.309, 18.238], [2.461, 2.494, 18.228], [8.868, 1.204, 15.276], [7.899, 5.749, 18.358], [5.528, 8.606, 17.855], [9.838, 1.012, 16.259], [6.522, 9.186, 15.721], [0.997, 1.817, 16.675], [5.242, 5.766, 17.976], [5.582, 6.043, 14.731], [8.567, 2.468, 14.796], [5.626, 9.425, 16.763], [2.857, 9.238, 18.482], [4.683, 5.839, 16.232], [8.392, 10.492, 14.67], [5.709, 1.911, 16.287], [9.423, 5.602, 15.496], [7.797, 3.518, 15.216], [3.779, 4.446, 16.363], [7.341, 10.246, 15.488], [10.585, 7.623, 20.096]]}, "run_times": ["melt and quench of 2 cells with the learned potential PET-MAD, 64 runs (168 atoms): 3,073 to 8,856 s each on 4 vCPUs (AMD EPYC, Intel Xeon).", "r²SCAN relaxation, 128 runs (168 atoms): 133 to 904 s each on 16 vCPUs (AMD EPYC, Intel Xeon).", "HSE06 single point, 4 runs (168 atoms): 426 to 1,150 s each on 16 vCPUs (AMD EPYC, Intel Xeon)."]}